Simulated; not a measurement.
{"formula": "CuPdSe2", "space_group": "P-1", "property": "electric field gradients and quadrupole couplings", "method": {"name": "r²SCAN", "program": "dft", "known_error": "In our tests on 74 crystals, 83 quadrupole couplings of various elements lay typically 10% from the measured ones, and within 25% four times in five, though small ones can be far off."}, "notes": ["The gradients are for atoms at rest. Vzz is the tensor's principal value of largest size. A coupling is the size of eQVzz/h, for the isotope's tabulated quadrupole moment Q (Stone, IAEA, INDC(NDS)-0833, 2021). A site's number counts its element's sites in the structure's order."], "caution": "Some of these results are doubtful; see the notes after them.", "structure": {"cell": {"a": 5.196, "b": 5.699, "c": 6.122, "alpha": 84.51, "beta": 68.6, "gamma": 82.19}, "sites": [["Cu", "2i", 0.2089, 0.119, 0.5136], ["Pd", "1a", 0, 0, 0], ["Pd", "1h", 0.5, 0.5, 0.5], ["Se", "2i", 0.0268, 0.692, 0.7304], ["Se", "2i", 0.4496, 0.148, 0.7691]], "relaxed_in": "r²SCAN", "starting_structure": "a calculated one from the Alexandria database"}, "values": {"sites": {"Cu": {"Vzz_1e21_V_per_m2": 2.6, "asymmetry": 0.74, "Vzz_axis": "towards a neighbouring Se", "isotope": "63Cu", "quadrupole_coupling_size_MHz": 13.8, "highest_NQR_line_MHz": 7.51}, "Pd1": {"Vzz_1e21_V_per_m2": null}, "Pd2": {"Vzz_1e21_V_per_m2": null}, "Se1": {"Vzz_1e21_V_per_m2": 11.9, "asymmetry": 0.3}, "Se2": {"Vzz_1e21_V_per_m2": 12.8, "asymmetry": 0.55}}}, "ground_state": {"method": "r²SCAN", "program": "dft", "energy_above_hull_meV_per_atom": 114, "magnetic_order": "none"}, "notes_on_the_results": {"notes": ["In 10²¹ V/m², Vzz comes out as −3.82 (asymmetry 0.72) at Pd1 and −5.08 (asymmetry 0.50) at Pd2. That isn't given as a value, since it's what is left of large parts that cancel, on which our codes have disagreed.", "By Löwdin's projections, Cu's d orbitals hold 9.67 electrons, and dxy + dx²−y² − (dxz + dyz)/2 − dz² is −0.01, with z along the axis of Vzz. These counts move charge from anions to cations, so they compare only between sites with like neighbours, and to about 0.03 electron. A positive imbalance makes Vzz more positive, but uneven p orbitals, which aren't counted, often outweigh it.", "At Se1 and Se2, a coarser mesh of k-points may change the gradient by up to a quarter, or by 0.04 × 10²¹ V/m² where it is small."]}, "run_times": {"this_property": ["r²SCAN single point with electric field gradients, 2 runs (8 atoms): 55 s (1,188 k-points) and 1.9 min (2,640 k-points) on 16 vCPUs (Intel Xeon).", "r²SCAN single point (8 atoms, 560 k-points): 37 s on 16 vCPUs (Intel Xeon).", "Together these used 55 vCPU-minutes."]}}